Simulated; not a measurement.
{"formula": "P2Se5", "space_group": "P2_1/c", "property": "relaxed structure and ground state", "method": {"name": "LDA", "program": "dft", "in_general": "The crystal is relaxed with density functional theory in a plane-wave PAW code, using LDA, the local density approximation, with spin. DFT starts from a learned potential's guess (PET-MAD or PET-OMat) where that lies near the starting structure, and from the starting structure too where the guess goes far. A few collinear magnetic orders are tried wherever a moment survives, and the relaxation keeps the starting symmetry unless such an order lowers it. All this is at 0 K, for perfectly ordered crystals, without zero-point energy, spin–orbit coupling, a Hubbard U or long-range dispersion forces.", "caveats": ["Its PAW files were made for PBE, and in tests two programs' LDA formation energies typically differed by 0.01 eV per atom, and by 0.02 in oxides."]}, "values": {"volume_Å3_per_atom": 23.33, "density_g_per_cm3": 4.64, "formation_energy_eV_per_atom": 0.027, "band_gap_eV": 0.79, "least_direct_gap_eV": 0.8, "magnetic_order": "none"}, "structure": {"cell": {"a": 6.78, "b": 19.445, "c": 5.376, "beta": 112.82}, "sites": [["P", "4e", 0.2207, 0.0449, 0.2929], ["P", "4e", 0.2279, 0.1656, 0.7638], ["Se", "4e", 0.0621, 0.6955, 0.1149], ["Se", "4e", 0.0726, 0.6089, 0.4382], ["Se", "4e", 0.2291, 0.0487, 0.7168], ["Se", "4e", 0.4884, 0.6947, 0.843], ["Se", "4e", 0.4811, 0.6063, 0.1524]], "relaxed_in": "LDA", "starting_structure": "a measured one from the Crystallography Open Database", "before_relaxation": {"space_group": "P2_1/c", "cell": {"a": 6.944, "b": 20.42, "c": 5.836, "beta": 114.15}, "sites": [["P", "4e", 0.2165, 0.0462, 0.2966], ["P", "4e", 0.2263, 0.1668, 0.6957], ["Se", "4e", 0.0584, 0.6918, 0.1571], ["Se", "4e", 0.0705, 0.6048, 0.4359], ["Se", "4e", 0.2267, 0.0569, 0.6822], ["Se", "4e", 0.495, 0.6908, 0.8925], ["Se", "4e", 0.4959, 0.6034, 0.1653]]}}, "measured": ["Measured at 295 K: a = 6.944 Å, b = 20.420 Å, c = 5.836 Å and β = 114.15° (Blachnik et al., Acta Crystallographica C, 1994; COD 2009739). The relaxed volume is 13.5% smaller. In the measured cell, the relaxed fractional coordinates put the farthest atom 0.39 Å from its measured place."], "notes_on_the_results": {"notes": ["Relaxed P₂Se₅: space group P2_1/c, 28 atoms in the primitive cell, 23.33 Å³ per atom, 4.64 g/cm³", "Neighbours: P1 and P2 have 3 Se at 2.26 to 2.29 Å. Se1, Se2, Se4 and Se5 have 1 P at 2.27 to 2.29 Å and 1 Se at 2.40 to 2.41 Å (P–Se–Se 102 to 104°). Se3 has 2 P at 2.26 and 2.29 Å (98° apart).", "The strongest bonds, judged by their lengths, form separate P₂Se₅ groups, and the shortest contact between those is P–Se at 3.12 Å.", "Formation energy: 0.027 eV per atom, from black P (space group Cmce; measured enthalpies usually start from red P or else from white P, which lies higher) and trigonal Se (space group P3_121).", "Magnetism: no moments survive from a start with parallel spins.", "Band gap (LDA): 0.79 eV, indirect, from a point near k = (0.04, 0, 0.46) to a point near k = (0.09, 0, 0.41). At their nearest, the two edges' k-points lie 0.06 Å⁻¹ apart. The least direct gap is 0.80 eV, at a point near k = (0.07, 0, 0.43). Here k is in the reciprocal axes of the conventional cell."]}, "run_times": {"this_calculation": ["LDA single point (28 atoms, 16 k-points, spin-polarised): 32 s on 4 vCPUs (AMD EPYC).", "LDA relaxation, 3 runs (28 atoms): from 19 s (54 k-points, 2 steps) to 84 s (30 k-points, 8 steps) on 16 vCPUs, summing to 2.0 min.", "LDA single point with band energies, 3 runs (28 atoms, 40 k-points): from 19 s (bands at 25 k-points) to 59 s (bands at 77 k-points) on 16 vCPUs (Intel Xeon), summing to 2.2 min.", "Together these used 70 vCPU-minutes."]}}